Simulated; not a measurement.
{"formula": "CsPt2Se3", "space_group": "R-3m", "property": "orbital make-up of the electronic states", "method": {"name": "r²SCAN+rVV10, with Löwdin's projections of the states", "program": "our DFT code", "known_error": "In our tests on 61 crystals, our DFT code and VASP agreed within 0.05 eV on a centre and 1 point on a share nine times in ten, but another choice of orbitals often changes a share by 10 to 60% of itself, and typically moves a centre by 0.1 eV, or by 0.3 for an early metal's d and 0.7 for a metal's p."}, "notes": ["Our DFT code projects the states on free atoms' orbitals, made orthogonal by Löwdin's method, and our own script averages over energy, so counts and shares are approximate.", "A shell's centre is the mean energy of the middle 80% of its filled states, over all its element's atoms, and its marks are the means around their 10% and 90% points. Its count includes its share of the bonds, so a formally empty shell has one too.", "Energies are from the valence-band top, and states are counted down to −12 eV, or −17 for Cs 5p and Se 4p. A shell may have gaps between its marks, so its centre is a mean and needn't be a level. Weight in a distant band can pull a mark far out, and the centre too.", "The shares of the highest filled and the lowest empty state are means over any states that are degenerate with them. Those within 0.3 eV can differ, since a flatter band nearby can outweigh that state.", "The rest of the states lies in shells that aren't named, such as most elements' outer s, or in no orbital, as between the atoms. Most metals' empty p shells aren't projected on, so their neighbours' counts and shares take in part of that weight.", "The empty d shell of Cs isn't projected on, so the other atoms' shares take in part of that weight.", "These states are calculated without spin–orbit coupling, which would split Cs 5p, Pt 5d and Se 4p.", "The remaining notes are on the crystal's structure and ground state.", "The gap in r²SCAN+rVV10 is typically 20 to 30% too narrow, by our tests.", "With spin–orbit coupling a gap in r²SCAN+rVV10 is usually too narrow, so it needn't be nearer the real one than the gap without."], "structure": {"cell": {"a": 7.399, "c": 21.166}, "sites": [["Cs", "6c", 0, 0, 0.1995], ["Pt", "3a", 0, 0, 0], ["Pt", "9e", 0.5, 0, 0], ["Se", "18h", 0.1624, 0.8376, 0.6075]], "relaxed_in": "r²SCAN+rVV10", "starting_structure": "a calculated one from the Materials Project"}, "values": {"filled_shells": {"Cs 5p": {"electrons_per_atom": 6.0, "centre_eV": -8.43, "lower_mark_eV": -8.6, "upper_mark_eV": -8.1}, "Pt 5d": {"electrons_per_atom": 8.7, "centre_eV": -2.51, "lower_mark_eV": -5.0, "upper_mark_eV": -0.6}, "Se 4p": {"electrons_per_atom": 4.5, "centre_eV": -2.99, "lower_mark_eV": -5.5, "upper_mark_eV": -0.4}}, "shares_within_0.3_eV_of_the_valence_band_top_percent": {"Se 4p": 60, "Pt 5d": 37, "the rest": 4}, "shares_within_0.3_eV_of_the_conduction_band_bottom_percent": {"Se 4p": 56, "Pt 5d": 34, "the rest": 10}, "shares_of_the_highest_filled_state_percent": {"Se 4p": 62, "Pt 5d": 36, "the rest": 2}, "shares_of_the_lowest_empty_state_percent": {"Se 4p": 53, "Pt 5d": 36, "the rest": 11}}, "ground_state": {"method": "r²SCAN+rVV10", "program": "our DFT code", "energy_above_hull_meV_per_atom": 0, "magnetic_order": "none"}, "notes_on_the_results": {"notes": ["The highest energy at which Cs 5p holds most of the states is −8.23 eV, and the next band begins 1.75 eV above that."]}, "run_times": {"this_property": ["Our DFT code, r²SCAN+rVV10 single point with density of states (12 atoms, 4×4×4 k-mesh, 9×9×9 k-mesh for the density of states): 26 s on 16 vCPUs (AMD EPYC)."]}}